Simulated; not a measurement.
{"formula": "KH2PO4", "space_group": "P-1", "property": "Seebeck coefficient against doping and temperature", "of": {"carriers": "holes"}, "method": {"name": "Boltzmann equation at a constant relaxation time, on r²SCAN's bands with spin–orbit coupling", "program": "The DFT code and BoltzTraP2 26.3.1", "known_error": "In our only tests with gaps over 1 eV in r²SCAN, on three oxides and TiCoSb, whose gaps reach 2.2 eV, it fell short of all 14 measured coefficients, typically by a third."}, "notes": ["BoltzTraP2 interpolated the bands from 198 k-points that symmetry leaves distinct, and misses further points near the edges by about 1 meV.", "Each mass is that of one parabolic band with as many holes and the same conductivity or Seebeck coefficient.", "While one sign of carrier conducts, the coefficient depends on how the relaxation time changes with energy, and not on its length. The second set of values has scattering in proportion to the density of states, which in doped crystals missed measurements by more, nearly always falling short, and sometimes had the wrong sign.", "Doping only moves the Fermi level in the static crystal's bands, which is crude at 10²¹ per cm³. Phonon drag and polarons are left out, and whether the crystal can be so doped or so heated isn't calculated.", "The remaining notes are on the crystal's structure and ground state.", "The gap in r²SCAN is typically 20 to 30% too narrow, by our tests."], "caution": "Some of these results are doubtful; see the notes after them.", "structure": {"cell": {"a": 7.127, "b": 7.342, "c": 7.441, "alpha": 88.03, "beta": 86.87, "gamma": 87.86}, "sites": [["K", "2i", 0.0704, 0.3204, 0.6922], ["K", "2i", 0.3576, 0.252, 0.2044], ["H", "1a", 0, 0, 0], ["H", "1h", 0.5, 0.5, 0.5], ["H", "2i", 0.2715, 0.6287, 0.0058], ["H", "2i", 0.2812, 0.9161, 0.5165], ["H", "2i", 0.3535, 0.066, 0.7987], ["P", "2i", 0.1153, 0.7762, 0.7939], ["P", "2i", 0.4263, 0.7464, 0.3036], ["O", "2i", 0.0072, 0.6909, 0.6539], ["O", "2i", 0.0108, 0.1545, 0.0449], ["O", "2i", 0.239, 0.9311, 0.7147], ["O", "2i", 0.2529, 0.6201, 0.8735], ["O", "2i", 0.3052, 0.6192, 0.2126], ["O", "2i", 0.3111, 0.9159, 0.3796], ["O", "2i", 0.4324, 0.1684, 0.8433], ["O", "2i", 0.4635, 0.3455, 0.5441]], "relaxed_in": "r²SCAN", "starting_structure": "a calculated one from the Materials Project"}, "values": {"net_doping_per_cm3": [1e+18, 1e+19, 1e+20, 1e+21], "seebeck_coefficient_microvolt_per_K": {"300 K": [740, 541, 342, 137], "600 K": [783, 585, 386, 186], "900 K": [809, 610, 412, 211]}, "seebeck_coefficient_with_scattering_by_density_of_states_microvolt_per_K": {"300 K": [735, 536, 338, 140], "600 K": [787, 588, 390, 190], "900 K": [810, 611, 413, 212]}, "seebeck_coefficient_by_axis_microvolt_per_K": {"best conducting": {"300 K": [739, 540, 341, 134], "600 K": [778, 579, 381, 179], "900 K": [801, 602, 404, 202]}, "second": {"300 K": [744, 546, 347, 146], "600 K": [795, 596, 398, 199], "900 K": [821, 622, 424, 224]}, "third": {"300 K": [744, 546, 348, 151], "600 K": [840, 642, 444, 252], "900 K": [875, 677, 479, 281]}}, "conductivity_over_relaxation_time_1e18_per_ohm_m_s": {"300 K": [0.0019, 0.019, 0.19, 1.6], "600 K": [0.0011, 0.011, 0.11, 0.94], "900 K": [0.00073, 0.0073, 0.072, 0.66]}, "conductivity_over_relaxation_time_by_axis_1e18_per_ohm_m_s": {"best conducting": {"300 K": [0.0046, 0.046, 0.45, 3.8], "600 K": [0.0025, 0.025, 0.24, 2.1], "900 K": [0.0016, 0.016, 0.16, 1.5]}, "second": {"300 K": [0.001, 0.01, 0.1, 0.86], "600 K": [0.00061, 0.0061, 0.061, 0.55], "900 K": [0.00044, 0.0044, 0.044, 0.41]}, "third": {"300 K": [0.00018, 0.0018, 0.017, 0.14], "600 K": [0.00012, 0.0012, 0.012, 0.12], "900 K": [0.00011, 0.0011, 0.011, 0.11]}}, "fermi_level_below_the_valence_band_top_eV": {"300 K": [-0.19, -0.13, -0.07, 0.0], "600 K": [-0.41, -0.29, -0.17, -0.05], "900 K": [-0.65, -0.47, -0.29, -0.1]}, "conductivity_mass_in_electron_masses": {"300 K": [15, 15, 15, 18], "600 K": [26, 26, 27, 30], "900 K": [39, 39, 39, 43]}, "seebeck_mass_in_electron_masses": {"300 K": [6.7, 6.7, 6.6, 5.4], "600 K": [4.7, 4.7, 4.7, 4.2], "900 K": [3.8, 3.8, 3.8, 3.5]}, "highest_power_factor_over_relaxation_time_1e10_W_per_m_K2_s": {"300 K": 3.5, "600 K": 3.3, "900 K": 2.9}, "doping_at_that_power_factor_per_cm3": {"300 K": 5e+20, "600 K": 9e+20, "900 K": 1e+21}, "seebeck_coefficient_at_that_power_factor_microvolt_per_K": {"300 K": 197, "600 K": 199, "900 K": 211}, "gap_of_these_bands_eV": 5.99}, "ground_state": {"method": "r²SCAN", "program": "dft", "energy_above_hull_meV_per_atom": 7, "magnetic_order": "none"}, "notes_on_the_results": {"notes": ["The holes are so heavy that they may hop rather than move in bands, which the calculation assumes.", "The bands have a gap of 5.99 eV, against a gap of 5.99 eV without spin–orbit coupling.", "Within 0.3 eV of their top, the valence bands have maxima at Γ (one valley), at the zone-boundary point k = (0.5, 0.5, 0) (one valley, 0.07 eV lower), at the zone-boundary point k = (0, 0.5, 0.5) (one valley, 0.17 eV lower) and at the zone-boundary point k = (0, 0.5, 0) (one valley, 0.24 eV lower). Here k is in the reciprocal axes of the conventional cell. Valleys with a barrier of under 15 meV between them count as one.", "The values without an axis are for grains of all orientations side by side. In so low a symmetry the axes are the conductivity's principal ones, which are found anew at each doping and temperature. It can conduct under 5% as well along the third as it does at best, so the coefficient there is of little use.", "The highest power factor is sought among the dopings of 10¹⁷ to 10²¹ per cm³ that give the coefficient the carriers' own sign, and leave the Fermi level within 0.5 eV of the gap. At 900 K it is still rising at one of those limits.", "The remaining notes are on the crystal's structure and ground state.", "The crystal lies 7 meV per atom above another structure of this formula, a measured one (COD 1008175) in space group Fdd2."]}, "run_times": {"this_property": ["r²SCAN+SOC single point with band energies, 3 runs (32 atoms, 36 k-points): from 51 s (bands at 71 k-points) to 84 s (bands at 107 k-points) on 16 vCPUs (Intel Xeon), summing to 3.6 min.", "BoltzTraP2, band interpolation and Boltzmann transport (32 atoms, 12 bands, 198 irreducible k-points): 5 s on 4 vCPUs (AMD EPYC).", "BoltzTraP2, band interpolation and search for valleys (32 atoms, 12 bands, 198 irreducible k-points): 2 s on 4 vCPUs (AMD EPYC).", "Together these used 58 vCPU-minutes."]}}